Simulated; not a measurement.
{"formula": "RbDyO2", "space_group": "R-3m", "property": "point defect", "of": {"defect": "Rb on Dy's site"}, "method": {"name": "HSE06 supercell at one k-point, with the atoms held where r²SCAN left them after a search in PBEsol, and corrected for its size", "program": "VASP 6.6.1, with our DFT code for the band gap and the permittivities, and pydefect 0.10.1 for the correction", "known_error": "This sort of defect wasn't checked systematically, but donors' levels deeper than 0.1 eV were 0.3 eV from measured ones on average, and anion vacancies' 0.5 eV; it binds localised holes less deeply than our study in r²SCAN, by up to 2 eV in the widest gaps."}, "notes": ["Charges from 0 to −2 were calculated, in a supercell of 48 atoms whose images lie 9.7 Å apart. There, at one mean-value k-point, away from Γ, VASP relaxed eight defect structures with PBEsol, and then, with r²SCAN, the best at each charge that the defect held. A relaxation stops, often at its first step in the second functional, once it is predicted to gain under 4 meV more in the first or 8 meV in the second, and that gain is counted. One that runs out of steps may have up to 50 meV left. The size correction (after Kumagai and Oba) uses a static permittivity of 10.0 to 17.0 by axis.", "Only the nearest neighbours are listed, so longer bonds may be left out.", "The remaining notes are on the crystal's structure and ground state.", "Dy is calculated as trivalent, with its 4f electrons held in the core, so their moment and levels are left out. Its PAW file is pslibrary's, regenerated with an added f projector that was set by agreement with VASP.", "The gap in r²SCAN is usually too narrow, but the 4f levels that are left out, above all Pr's and Tb's, can really lie inside a wide gap, and make the real one narrower still."], "caution": "Some of these results are doubtful; see the notes after them.", "structure": {"cell": {"a": 3.478, "c": 19.527}, "sites": [["Rb", "3a", 0, 0, 0], ["Dy", "3b", 0, 0, 0.5], ["O", "6c", 0, 0, 0.2253]], "relaxed_in": "r²SCAN", "starting_structure": "a measured one from the Crystallography Open Database"}, "values": {"host_band_gap_eV": 5.08, "stable_charges": [0, -1, -2], "further_charges_may_be_stable": true, "transition_levels": [{"charges": "0/-1", "above_valence_band_eV": null, "below_conduction_band_eV": null}, {"charges": "-1/-2", "above_valence_band_eV": 1.19, "below_conduction_band_eV": 3.88}]}, "ground_state": {"method": "r²SCAN", "program": "our DFT code", "energy_above_hull_meV_per_atom": 0, "magnetic_order_without_4f_moments": "none"}, "notes_on_the_results": {"notes": ["VASP then ran HSE06 on three of the defect's structures and on the perfect cell, with the atoms held. Those are the states that were stable in r²SCAN or might become so, and the hybrid hasn't tested any other charge. The valence-band top is the perfect cell's highest level, moved by r²SCAN's step from its k-point to the true top, and the gap of 5.1 eV is HSE06's by our DFT code. The 4f electrons of Dy are held in the core, so any band edge, level or trapping that they would bring is left out.", "As the Fermi level rises through the gap, the defect's charge goes from 0 to −1, then −2. (0/−1) isn't settled: at a charge of 0, a further hole may well be held like the one before it, but this method can't show by how much. (−1/−2) lies 1.19 eV above the valence-band top and 3.88 eV below the conduction-band bottom. It isn't known whether the defect can turn positive.", "Counting from the valence-band top, the study from r²SCAN's energies, in the same gap, has (0/−1) not settled; (−1/−2) at 1.66 eV. That study's energy at a charge of −1 isn't plain r²SCAN's, whose self-interaction tends to spread a carrier. The trapped hole's energy is taken from its orbital, as calculated in the same structure without that carrier.", "At a charge of −2, it has 6 O at 2.68 Å, where Dy had 6 O at 2.31 Å. At a charge of −1, with one unpaired electron and 76% of the atoms' spin on one O, it has 6 O at 2.59 to 2.69 Å, where Dy had 6 O at 2.31 Å.", "With self-interaction taken out, the study in r²SCAN traps a hole 1.66 eV from the valence-band top, at a charge of −1. Methods can differ by half an eV or more on such a carrier, even on one structure.", "HSE06 often makes so wide a gap too narrow, by a few tenths of an eV or, in the widest, by over 2 eV, so levels may lie further from one edge or both than is given, and one just inside the true gap may be missed.", "Another form of this crystal is 2 meV per atom lower, so this one may be unstable to a distortion that this supercell can't hold."]}, "run_times": {"this_property": ["Our DFT code, r²SCAN single point (4 atoms, 196 k-points): 5 s on 4 vCPUs (AMD EPYC).", "Our DFT code, HSE06 single point with band energies (4 atoms, 81 k-points, bands at 2 k-points): 19 s on 16 vCPUs (AMD EPYC).", "Our DFT code, r²SCAN single point with band energies (4 atoms, 432 k-points, bands at 4 k-points): 7 s on 4 vCPUs (AMD EPYC).", "Our DFT code, r²SCAN DFPT Γ-point phonons, permittivity and Born charges with their ground state (4 atoms, 196 k-points, 256-point k-mesh for the field's response in a reduced basis, 672-point k-mesh for the sum of the electric susceptibility): 99 s on 4 vCPUs (Intel Xeon 6975P-C).", "pydefect, finite-size charge corrections, 14 runs: 2 to 6 s each on 4 vCPUs, summing to 45 s.", "Its runs, timed or not, include those on the perfect crystal, and the semilocal search for the defect's structures."]}}